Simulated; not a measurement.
{"formula": "RbLiPtCl6", "space_group": "P312", "property": "Bader charges", "method": {"name": "r²SCAN+rVV10, with Bader's analysis of the density", "program": "our DFT code", "known_error": "In our tests on over 100 crystals, our DFT code's and VASP's mean charges of an element differed by 0.01 e in the median, and by about 0.3 e at most, in perchlorates, where our DFT code's match a calculation with all the electrons."}, "notes": ["A Bader charge is not an oxidation state: in a salt it's usually smaller, and in an alloy it also counts how the atoms share the space.", "Our own script averages the atoms' charges, and gives any maximum of the density on a bond between two like atoms of a non-metal or metalloid to those atoms.", "The values leave out spin–orbit coupling.", "The remaining notes are on the crystal's structure and ground state.", "In our tests on compounds of Rh, Ir, Pd, Pt or Au with oxygen or a halogen, the gap in r²SCAN+rVV10 was typically 30 to 50% narrower than HSE06's, which may itself be too wide.", "With spin–orbit coupling a gap in r²SCAN+rVV10 is usually too narrow, so it needn't be nearer the real one than the gap without."], "structure": {"cell": {"a": 6.282, "c": 7.282}, "sites": [["Rb", "1a", 0, 0, 0], ["Li", "1d", "1/3", "2/3", 0.5], ["Pt", "1f", "2/3", "1/3", 0.5], ["Cl", "6l", 0.3725, 0.0227, 0.3151]], "relaxed_in": "r²SCAN+rVV10", "starting_structure": "a calculated one from the Alexandria database"}, "values": {"mean_charges_e": {"Rb": 0.89, "Li": 0.91, "Pt": 1.1, "Cl": -0.48}, "mean_basin_volumes_Å3": {"Rb": 28.4, "Li": 3.5, "Pt": 14.2, "Cl": 30.2}}, "ground_state": {"method": "r²SCAN+rVV10", "program": "our DFT code", "energy_above_hull_meV_per_atom": 74, "magnetic_order": "none"}, "notes_on_the_results": {"notes": ["The basins leave out 9% of the cell, where the density is under 0.001 electrons per bohr³."]}, "run_times": {"this_property": ["Our DFT code, r²SCAN+rVV10 single point with Bader charges (9 atoms, 180 k-points): 24 s on 4 vCPUs (Intel Xeon)."]}}